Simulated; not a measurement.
{"formula": "C22H24CuN4O4", "space_group": "P-1", "property": "dielectric response", "method": {"name": "r²SCAN+rVV10 finite displacements for the vibrations and the Born charges, by forces and Berry phases, and HSE06 perturbation theory for the electronic permittivity, at 0 K, in its magnetic order", "program": "dft", "known_error": "In our tests of this method on magnetic insulators in which HSE06 gave a value, most of them with a U, the electronic permittivity was typically 5% from the measured one (12 crystals, whose mean errors reached 10%), and the static one typically 7% (15, many measured at room temperature, whose mean errors reached 21%), but no tested crystal was molecular or hydrogen-bonded or was made of layers or chains."}, "notes": ["Perturbation theory here doesn't take r²SCAN with spin, so the electronic permittivity is HSE06's, on the same structure.", "Harmonic stretches of bonds to H lie several per cent above the real ones.", "Any group that turns in the real crystal, and would add to the static permittivity, is held here in one orientation.", "The indices and the reflectance, at normal incidence, hold well below the gap and above the vibrations, and the polarisability is by Clausius and Mossotti's relation. A single permittivity is a mean over directions, and the single index and the reflectance follow from the mean electronic permittivity. The principal indices are listed lowest first, and the birefringence is their spread.", "Tensors have x along a and y in the plane of a and b, and a Born tensor is that of the atom at its site's listed position, with a row for each direction of the field. An element's sites are numbered in the structure's order.", "The listed frequencies are harmonic, at Γ and transverse, with each degenerate set given once. Stability away from Γ wasn't calculated.", "The remaining notes are on the crystal's structure and ground state.", "r²SCAN binds monovalent Cu in oxides too weakly against divalent Cu and the metal, by about 0.1 eV for each Cu atom in our test against measurement. So it makes Cu₂O unstable against CuO and Cu, though the real one is stable.", "Without a U, the gap in r²SCAN+rVV10 of a compound with moments on an open d shell can be several times too narrow.", "r²SCAN+rVV10 can choose the wrong magnetic order, or give one to a crystal that really has none."], "caution": "Some of these results are doubtful; see the notes after them.", "structure": {"cell": {"a": 7.261, "b": 8.252, "c": 8.762, "alpha": 81.04, "beta": 84.85, "gamma": 73.98}, "sites": [["N", "2i", 0.2646, 0.86, 0.992], ["N", "2i", 0.4297, 0.2354, 0.9509], ["H", "2i", 0.0639, 0.7452, 0.4919], ["H", "2i", 0.1125, 0.3568, 0.539], ["H", "2i", 0.1367, 0.7337, 0.7468], ["H", "2i", 0.1794, -0.0145, 0.4884], ["H", "2i", 0.1672, 0.4782, 0.1281], ["H", "2i", 0.2346, 0.1491, 0.3541], ["H", "2i", 0.2917, 0.5791, 0.3385], ["H", "2i", 0.3052, 0.2514, 0.8947], ["H", "2i", 0.3674, 0.5196, 0.6021], ["H", "2i", 0.3681, 0.9359, 0.1814], ["H", "2i", 0.4153, 0.0069, 0.6653], ["H", "2i", 0.4661, 0.1803, 0.5397], ["Cu", "1a", 0, 0, 0], ["C", "2i", 0.0555, 0.1803, 0.7299], ["C", "2i", 0.0752, 0.2355, 0.5573], ["C", "2i", 0.2263, 0.102, 0.4778], ["C", "2i", 0.287, 0.6897, 0.7718], ["C", "2i", 0.3164, 0.4289, 0.1568], ["C", "2i", 0.3575, 0.7493, 0.8888], ["C", "2i", 0.388, 0.4851, 0.2741], ["C", "2i", 0.3964, 0.8631, 0.0857], ["C", "2i", 0.4173, 0.5721, 0.6916], ["C", "2i", 0.4235, 0.062, 0.5432], ["C", "2i", 0.4478, 0.3112, 0.0759], ["O", "2i", 0.0007, 0.045, 0.7712], ["O", "2i", 0.0938, 0.2643, 0.8243]], "relaxed_in": "r²SCAN+rVV10", "starting_structure": "a measured one from the Crystallography Open Database"}, "values": {"static_permittivity": 3.31, "electronic_permittivity": 2.69, "ionic_permittivity": 0.62, "refractive_index": 1.64, "principal_refractive_indices": [1.522, 1.643, 1.748], "birefringence": 0.226, "reflectance_below_the_gap": 0.059, "electronic_polarisability_Å3_per_formula_unit": 42.8, "static_permittivity_tensor": [[3.36, 0.11, 0.05], [0.11, 3.32, 0.19], [0.05, 0.19, 3.25]], "electronic_permittivity_tensor": [[2.63, -0.14, 0.08], [-0.14, 2.66, 0.32], [0.08, 0.32, 2.79]], "born_charges_e": [{"site": "N1", "mean": -0.59, "tensor": [[-0.76, 0.06, -0.26], [0.22, -0.55, -0.04], [0.01, -0.12, -0.45]]}, {"site": "N2", "mean": -0.8, "tensor": [[-1.3, 0.28, -0.19], [-0.01, -0.62, -0.14], [-0.48, -0.12, -0.47]]}, {"site": "H1", "mean": -0.01, "tensor": [[-0.18, 0.05, -0.02], [0.1, 0.1, 0.04], [-0.03, 0.04, 0.06]]}, {"site": "H2", "mean": -0.03, "tensor": [[0.02, -0.08, 0.01], [-0.15, -0.11, 0.02], [0.04, 0.04, -0.01]]}, {"site": "H3", "mean": 0.12, "tensor": [[0.01, 0.06, -0.01], [0.04, 0.18, -0.03], [-0.04, -0.01, 0.16]]}, {"site": "H4", "mean": 0.0, "tensor": [[0, -0.09, 0.08], [-0.05, -0.15, 0.03], [0.03, -0.03, 0.14]]}, {"site": "H5", "mean": 0.15, "tensor": [[0.1, 0.01, -0.08], [-0.01, 0.23, -0.02], [-0.05, -0.03, 0.11]]}, {"site": "H6", "mean": -0.05, "tensor": [[0.07, 0.09, 0], [0.06, 0.07, -0.01], [0.06, -0.01, -0.29]]}, {"site": "H7", "mean": 0.07, "tensor": [[0.11, 0.06, 0.03], [0.05, 0, -0.1], [0.03, -0.15, 0.12]]}, {"site": "H8", "mean": 0.74, "tensor": [[1.39, 0.1, 0.54], [0.35, 0.33, -0.01], [0.6, -0.03, 0.5]]}, {"site": "H9", "mean": 0.07, "tensor": [[0.04, -0.03, -0.1], [-0.04, 0.09, -0.09], [-0.13, -0.13, 0.09]]}, {"site": "H10", "mean": 0.18, "tensor": [[0.19, 0.02, -0.03], [0.04, 0.16, 0], [0.01, 0.02, 0.19]]}, {"site": "H11", "mean": -0.06, "tensor": [[0.02, 0.03, -0.01], [0.04, 0.08, -0.01], [0.01, 0.08, -0.27]]}, {"site": "H12", "mean": -0.04, "tensor": [[-0.08, -0.1, -0.01], [-0.1, -0.16, 0.01], [-0.03, -0.05, 0.13]]}, {"site": "Cu", "mean": 1.57, "tensor": [[1.64, -0.49, -0.49], [-0.7, 1.34, -0.51], [-0.4, -0.24, 1.72]]}, {"site": "C1", "mean": 1.49, "tensor": [[0.91, 1.13, 0.13], [0.98, 1.75, 0.35], [-0.26, -0.25, 1.82]]}, {"site": "C2", "mean": -0.05, "tensor": [[0.15, 0.05, 0.06], [0.06, 0.05, -0.07], [0.09, -0.05, -0.35]]}, {"site": "C3", "mean": 0.13, "tensor": [[0.14, -0.03, -0.08], [0, 0.1, 0.04], [-0.03, 0.13, 0.15]]}, {"site": "C4", "mean": 0.0, "tensor": [[0.09, -0.06, 0.08], [-0.11, -0.04, 0.1], [0.05, 0.12, -0.04]]}, {"site": "C5", "mean": -0.03, "tensor": [[-0.05, -0.12, 0], [-0.04, -0.02, 0.09], [0.07, 0.08, -0.01]]}, {"site": "C6", "mean": 0.12, "tensor": [[-0.2, -0.06, -0.25], [-0.08, 0.36, 0.31], [-0.23, 0.31, 0.22]]}, {"site": "C7", "mean": -0.13, "tensor": [[-0.03, -0.09, 0.01], [-0.17, -0.06, 0], [-0.04, 0.05, -0.3]]}, {"site": "C8", "mean": 0.41, "tensor": [[1.12, -0.27, 0.3], [-0.35, 0.11, -0.33], [0.18, -0.15, -0.01]]}, {"site": "C9", "mean": -0.09, "tensor": [[0.03, 0.03, 0.12], [0.14, -0.16, 0.06], [0.22, 0.05, -0.14]]}, {"site": "C10", "mean": 0.09, "tensor": [[0.02, 0.07, -0.02], [0.08, 0.11, -0.06], [-0.05, -0.08, 0.13]]}, {"site": "C11", "mean": 0.15, "tensor": [[-0.15, 0.19, 0.11], [0.33, 0.16, 0.33], [0.25, 0.2, 0.42]]}, {"site": "O1", "mean": -1.25, "tensor": [[-0.99, -0.59, 0.32], [-0.46, -1.35, 0.36], [0.27, 0.31, -1.41]]}, {"site": "O2", "mean": -1.39, "tensor": [[-1.47, -0.44, -0.51], [-0.55, -1.34, -0.59], [-0.34, -0.09, -1.35]]}], "infrared_active_frequencies_cm-1": [58, 68, 75, 90, 116, 124, 141, 150, 178, 181, 202, 227, 235, 261, 304, 323, 353, 435, 456, 470, 501, 558, 599, 633, 646, 648, 713, 751, 763, 778, 794, 837, 871, 875, 887, 893, 904, 949, 963, 992, 994, 1003, 1029, 1070, 1130, 1133, 1162, 1172, 1191, 1239, 1274, 1276, 1301, 1302, 1331, 1338, 1367, 1407, 1414, 1449, 1457, 1460, 1481, 1493, 1521, 1539, 1570, 1621, 1654, 2982, 3016, 3022, 3028, 3065, 3082, 3105, 3159, 3172, 3182, 3194, 3251], "permittivity_that_each_adds": [0.05, 0.05, 0.0, 0.02, 0.03, 0.04, 0.0, 0.02, 0.01, 0.02, 0.06, 0.03, 0.01, 0.04, 0.01, 0.01, 0.02, 0.01, 0.0, 0.0, 0.0, 0.0, 0.0, 0.01, 0.01, 0.0, 0.0, 0.02, 0.01, 0.0, 0.0, 0.02, 0.0, 0.0, 0.0, 0.0, 0.0, 0.0, 0.0, 0.0, 0.0, 0.0, 0.0, 0.0, 0.0, 0.0, 0.0, 0.0, 0.0, 0.0, 0.0, 0.0, 0.0, 0.0, 0.0, 0.0, 0.0, 0.0, 0.01, 0.0, 0.0, 0.0, 0.0, 0.0, 0.0, 0.0, 0.02, 0.0, 0.0, 0.0, 0.0, 0.0, 0.0, 0.0, 0.0, 0.02, 0.0, 0.0, 0.0, 0.0, 0.0], "other_optical_frequencies_cm-1": [46, 82, 92, 104, 117, 119, 135, 152, 182, 191, 212, 230, 270, 277, 305, 351, 392, 434, 452, 476, 558, 595, 634, 641, 648, 711, 761, 779, 794, 814, 839, 868, 883, 894, 900, 914, 953, 987, 991, 1016, 1028, 1071, 1084, 1110, 1132, 1167, 1174, 1218, 1239, 1261, 1277, 1298, 1327, 1329, 1332, 1340, 1382, 1407, 1416, 1449, 1457, 1461, 1465, 1495, 1521, 1538, 1579, 1621, 1653, 2973, 3005, 3016, 3022, 3064, 3085, 3105, 3159, 3172, 3182, 3195, 3251], "highest_polar_longitudinal_frequency_cm-1": 3252}, "ground_state": {"method": "r²SCAN+rVV10", "program": "dft", "energy_above_hull_meV_per_atom": 148, "magnetic_order": "ferromagnetic", "kind_of_order_is_decided_in_this_method": false}, "notes_on_the_results": {"notes": ["Of the 0.62 that the ions add to the mean permittivity, 0.06 comes from the vibration at 202 cm⁻¹ (kinetic energy 56% O, 19% C and 18% Cu), 0.05 from that at 58 cm⁻¹ (64% C) and 0.05 from that at 68 cm⁻¹ (54% C and 24% O). The polar vibrations' mean frequency, weighted by what each adds and taken over inverse squares, is 122 cm⁻¹.", "The lowest optical vibration's kinetic energy is 76% C and 13% N, and the highest one's 91% H.", "The lowest vibration at Γ, at 46 cm⁻¹, is too near zero to tell whether the crystal would distort.", "The structure's symmetry forbids piezoelectricity.", "For comparison, the crystal was relaxed again and calculated wholly in PBEsol, with a U of 7 eV on Cu, without dispersion forces. Its volume there is 13.0% larger. Its gap on the k-mesh is then 2.04 eV. That gives a mean electronic permittivity of 2.61 and a static one of 3.15, with the lowest vibration at 26 cm⁻¹. That relaxation, and any run in PBEsol with phonons or Berry phases, count in this record's times, but not in its values.", "The remaining notes are on the crystal's structure and ground state.", "Its volume ends 6% smaller than in the measured structure from which it began. The calculation leaves out thermal and zero-point expansion.", "The magnetic order is undecided, since the lowest states are too close to rank with confidence. The spins lie 7.3 Å or more apart and hardly couple, so they would be paramagnetic at all but the lowest temperatures."]}, "run_times": {"this_property": ["r²SCAN+rVV10 finite-difference Γ-point phonons with their ground state (55 atoms, 36 k-points, spin-polarised): 31 min on 16 vCPUs (AMD EPYC).", "r²SCAN+rVV10 single point with Berry-phase polarisation, 166 runs (55 atoms, 4×4×4 k-mesh, spin-polarised): 22 s to 1.8 min each on 16 vCPUs, summing to 2.7 h.", "HSE06 single point (55 atoms, 12 k-points, spin-polarised): 65 s on 16 vCPUs (Intel Xeon).", "HSE06 DFPT permittivity and Born charges with their ground state (55 atoms, 12 k-points, further k-points of its own for the field's response, spin-polarised): 7.6 min on 32 vCPUs (Intel Xeon).", "PBEsol+U single point, 2 runs (55 atoms, 24 k-points, spin-polarised): 7 to 21 s each on 16 vCPUs.", "PBEsol+U search for the lowest filling of the orbitals (55 atoms, 8 k-points, spin-polarised, light settings): 40 s on 4 vCPUs (Intel Xeon).", "PBEsol+U relaxation, 3 runs (55 atoms, spin-polarised): from 21 s (3×3×3 k-mesh, 2 steps) to 2.9 min (24 k-points, 17 steps) on 16 vCPUs (Intel Xeon), summing to 4.2 min.", "PBEsol+U single point with band energies, 2 runs (55 atoms, 80 k-points, spin-polarised): 25 s (bands at 46 k-points) and 2.1 min (bands at 86 k-points) on 16 vCPUs.", "PBEsol+U DFPT Γ-point phonons, permittivity and Born charges with their ground state (55 atoms, 36 k-points, further k-points of its own for the field's response, spin-polarised): 6.6 min on 16 vCPUs (AMD EPYC).", "Together these used 60 vCPU-hours."]}}